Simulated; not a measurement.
{"formula": "Sn3Ir2Se3", "space_group": "R-3", "property": "lattice thermal conductivity", "of": {"temperature_K": 600}, "method": {"name": "the phonons' Boltzmann equation with three-phonon, four-phonon and isotope scattering, and wave-like tunnelling between branches, on forces from r²SCAN", "program": "The DFT code, phono3py 4.13 and FourPhonon 1.3, with our own scripts for the force constants", "known_error": "In our test of r²SCAN near 300 K on 44 crystals that are bonded in three dimensions, it lay typically 13% above single crystals' measured values and 50% above polycrystals', and one in ten was off by a factor of 2."}, "notes": ["The crystal is taken as perfectly ordered, and any mixing of its elements on one kind of site, as in a solid solution, would usually lower the conductivity, and greatly if their masses differ widely.", "The conductivity is a mean over directions, for the perfect lattice as it is at 0 K, whether or not that survives to this temperature.", "The force constants were fitted to the forces in 48 randomly displaced supercells, with Born charges found by perturbation theory with r²SCAN.", "The strongest bonds set the cubic forces' share, which says little of a loosely held atom.", "The carriers' medians are weighted by the heat that each mode carries, and that of the free path needn't be the product of the other two. These medians follow whichever modes still carry the heat, so more scattering can raise them.", "Branches are counted from the lowest at each wavevector.", "The phonons' mesh has 225 wavevectors, and a listed mode's share of the heat is that of all its equivalent wavevectors together. The modes nearest Γ also stand for the longer waves that the mesh misses, so their shares, and those of the lowest frequencies, depend on the mesh.", "Tunnelling between branches is in the conductivity, and is left out of the shares of the heat and of the medians.", "An element's sites are numbered in the order in which the structure lists them.", "Wavevectors q are in the reciprocal axes of the conventional cell.", "The values leave out spin–orbit coupling."], "structure": {"cell": {"a": 12.75, "c": 15.641}, "sites": [["Sn", "18f", 0.0103, 0.1716, 0.3395], ["Sn", "18f", 0.0608, 0.6049, 0.6068], ["Ir", "6c", 0, 0, 0.2463], ["Ir", "18f", 0.0004, 0.5002, 0.7549], ["Se", "18f", 0.0173, 0.1813, 0.8344], ["Se", "18f", 0.0523, 0.601, 0.1005]], "relaxed_in": "r²SCAN", "starting_structure": "a calculated one from the Materials Project"}, "values": {"conductivity_W_per_m_K": 3.7, "conductivity_by_axis_W_per_m_K": {"a": 3.6, "b": 3.6, "c": 3.9}, "isotopically_pure_conductivity_W_per_m_K": 3.8, "conductivity_in_100_nm_grains_W_per_m_K": 2.1, "frequency_below_which_heat_is_carried_in_100_nm_grains_cm-1": {"50%": 45, "90%": 91}, "percent_of_heat_by_the_lowest_three_branches_in_100_nm_grains": 70, "lattice_thermal_diffusivity_mm2_per_s": 2.1, "isochoric_heat_capacity_MJ_per_m3_K": 1.78, "heat_carriers": {"median_free_path_nm": 81, "median_speed_km_per_s": 2.4, "median_lifetime_ps": 32, "percent_of_heat_capacity_that_carries_half_the_heat": 0.51}, "frequency_below_which_heat_is_carried_cm-1": {"50%": 35, "90%": 67}, "percent_of_heat_by_frequency_cm-1": {"0 to 20": 9, "20 to 30": 26, "30 to 40": 21, "40 to 50": 20, "50 to 60": 11, "60 to 70": 4, "70 to 80": 2, "80 to 90": 2, "90 to 100": 1, "over 100": 4}, "percent_of_heat_by_branch": {"1": 36, "2": 24, "3": 23, "4": 4, "5": 2, "6": 1, "7 to 96": 10}, "modes_that_carry_the_most_heat": [{"branch": 3, "at": "q = (1/5, 0, 0)", "equivalent_wavevectors": 6, "frequency_cm-1": 27, "speed_km_per_s": 4.4, "lifetime_ps": 54, "percent_of_heat": 7.3}, {"branch": 1, "at": "q = (0, 1/5, 1/3)", "equivalent_wavevectors": 6, "frequency_cm-1": 23, "speed_km_per_s": 2.4, "lifetime_ps": 120, "percent_of_heat": 5.0}, {"branch": 1, "at": "q = (1/5, 0, 0)", "equivalent_wavevectors": 6, "frequency_cm-1": 15, "speed_km_per_s": 2.6, "lifetime_ps": 86, "percent_of_heat": 4.0}, {"branch": 2, "at": "q = (1/5, 0, 1/3)", "equivalent_wavevectors": 6, "frequency_cm-1": 23, "speed_km_per_s": 2.5, "lifetime_ps": 87, "percent_of_heat": 3.9}, {"branch": 1, "at": "q = (1/5, 0, 1/3)", "equivalent_wavevectors": 6, "frequency_cm-1": 22, "speed_km_per_s": 2.4, "lifetime_ps": 92, "percent_of_heat": 3.6}, {"branch": 3, "at": "q = (0, 0, 1/3)", "equivalent_wavevectors": 2, "frequency_cm-1": 32, "speed_km_per_s": 4.4, "lifetime_ps": 58, "percent_of_heat": 3.5}, {"branch": 3, "at": "q = (0, 1/5, 1/3)", "equivalent_wavevectors": 6, "frequency_cm-1": 41, "speed_km_per_s": 4.2, "lifetime_ps": 24, "percent_of_heat": 3.1}, {"branch": 1, "at": "q = (1/5, 1/5, 0)", "equivalent_wavevectors": 6, "frequency_cm-1": 25, "speed_km_per_s": 2.3, "lifetime_ps": 97, "percent_of_heat": 3.0}], "heat_capacity_weighted_anharmonic_linewidth_percent_of_frequency": 1.1, "cubic_forces_at_classical_thermal_displacements_percent_of_harmonic": 20, "four_phonon_percent_of_heat_carrying_phonons_scattering": 4, "tunnelling_percent_of_conductivity": 6}, "ground_state": {"method": "r²SCAN", "program": "dft", "energy_above_hull_meV_per_atom": 0, "magnetic_order": "none"}, "notes_on_the_results": {"notes": ["The conductivity would be 5% higher without four-phonon scattering, and unchanged in the relaxation-time approximation.", "Our own correction for the longest sound waves, which phono3py's mesh samples poorly, gives 16% of the conductivity.", "The grains' walls are taken to scatter every phonon. The conductivity in grains includes 0.23 W/(m K) of tunnelling, which was calculated again with the walls' scattering added to the modes' widths.", "Tunnelling isn't calculated again for the mean values without four-phonon scattering and with one isotope of each element, but is held at 0.23 W/(m K).", "By the fitted force constants, the lowest optical mode at Γ is 58 cm⁻¹, moving the atoms mostly perpendicular to c, with 51% of its kinetic energy on Sn (29% on Sn2 and 22% on Sn1), 35% on Ir (30% on Ir2) and 15% on Se; and the lowest mode of the waves that double the cell, at q = (1/2, 0, 1/2), is 41 cm⁻¹, moving the atoms mostly perpendicular to c, with 39% of its kinetic energy on Ir (28% on Ir2 and 11% on Ir1), 39% on Sn (26% on Sn1 and 13% on Sn2) and 23% on Se (14% on Se2). A mode can be low because its atoms are heavy, so these shares needn't show which atom is held most loosely.", "A separate calculation of its harmonic spectrum, by frozen waves, found no imaginary mode at its own wavevectors.", "The remaining notes are on the crystal's structure and ground state.", "At its size, the gap in r²SCAN is typically 20 to 40% too narrow, by our tests, and can be under half the real one."]}, "run_times": {"this_property": ["Drawing of randomly displaced supercells: 3 s on 4 vCPUs (AMD EPYC).", "r²SCAN single point, 52 runs: from 18 s (96 atoms, 4 k-points) to 4.5 min (160 atoms, 2×2×2 k-mesh) on 16 vCPUs, summing to 66 min.", "r²SCAN DFPT permittivity and Born charges with their ground state (32 atoms, 54 k-points, further k-points of its own for the field's response): 6.9 min on 16 vCPUs (Intel Xeon).", "phono3py and FourPhonon, phonon Boltzmann transport with three-phonon scattering and randomly sampled four-phonon processes, after a fit of force constants to given forces (32 atoms, 225 three-phonon q-points): 4.8 min on 16 vCPUs (AMD EPYC).", "Together these used 21 vCPU-hours."]}}